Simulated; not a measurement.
{"formula": "CuRuTeO6", "space_group": "C2/c", "property": "magnetic ground state among collinear orders", "method": {"name": "r²SCAN+U (U = 3 eV on Cu)", "program": "dft", "known_error": "It can choose the wrong order, or give one to a crystal that really has none, and on three antiferromagnets of divalent Cu in our tests, r²SCAN with a U made the strongest coupling 1.3 to 1.9 times the measured one. Its competing phases and elements may have used one too. Put on one zero, their energies agreed within 0.13 meV per atom in nine of ten, but about one magnetic run in fifty ended in another state."}, "notes": ["The moments are spins alone, and a site's is that within a sphere whose radius is about 0.4 of its atom's shortest bond. That holds only a third to three quarters of a 4d or 5d ion's spin.", "A label such as O3 counts that element's sites, in the structure's order.", "The values with spin–orbit coupling rest on a further run, with no atom moved and the spins started along c. All the others leave it out.", "The magnetic orders were compared without spin–orbit coupling, which is strong on Ru, and can change which is lowest.", "Where Cu is beyond divalent, the gap and the moments can be false: r²SCAN with a U gave both to LaCuO₃, whose films are paramagnetic metals (Wang et al., arXiv:2504.07369, 2025).", "With a U, an order of the d orbitals can distort a crystal far more than it really does."], "caution": "Some of these results are doubtful; see the notes after them.", "values": {"magnetic_order": "antiferromagnetic", "kind_of_order_is_decided_in_this_method": false, "net_moment_μB_per_formula_unit": 0.0, "site_moments_μB": {"Cu": [0.72, -0.72], "Ru": [1.03, -1.03], "O3": [0.05, -0.05], "O2": [0.13, -0.13]}, "with_spin_orbit": {"sizes_of_spin_moments_μB": {"Cu": 0.71, "Ru": 1.03}}, "without_it_on_the_same_k_points": {"sizes_of_spin_moments_μB": {"Cu": 0.72, "Ru": 1.03}}, "list_of_orders": [{"order": "parallel spins", "energy_meV_per_magnetic_atom": 0}, {"order": "spins opposed in half of the Cu–Ru pairs at 3.64 Å, none at 3.71 Å and half of the Ru–Ru pairs at 5.19 Å", "energy_meV_per_magnetic_atom": 0.1}, {"order": "spins opposed in none of the Cu–Ru pairs at 3.64 Å, half at 3.71 Å and half of the Ru–Ru pairs at 5.19 Å", "energy_meV_per_magnetic_atom": 0.1}, {"order": "the ground state's order (spins opposed in half of the Cu–Ru pairs at 3.64 Å, all at 3.71 Å and half of the Ru–Ru pairs at 5.19 Å)", "energy_meV_per_magnetic_atom": 0.2}, {"order": "spins opposed in all of the Cu–Ru pairs at 3.64 Å, half at 3.71 Å and half of the Ru–Ru pairs at 5.19 Å", "energy_meV_per_magnetic_atom": 3.4}, {"order": "Cu opposed to Ru (spins opposed in all of the Cu–Ru pairs at 3.64 Å, all at 3.71 Å and none of the Ru–Ru pairs at 5.19 Å)", "energy_meV_per_magnetic_atom": 9.7}]}, "structure": {"cell": {"a": 5.004, "b": 9.101, "c": 8.913, "beta": 91.61}, "sites": [["Cu", "4a", 0, 0, 0], ["Ru", "4e", 0, 0.3157, 0.25], ["Te", "4e", 0, 0.6424, 0.25], ["O", "8f", 0.155, 0.4824, 0.3686], ["O", "8f", 0.1805, 0.2034, 0.8639], ["O", "8f", 0.1819, 0.1516, 0.3708]], "relaxed_in": "r²SCAN+U (U = 3 eV on Cu)", "starting_structure": "a calculated one from the Alexandria database"}, "ground_state": {"method": "r²SCAN+U", "program": "dft", "energy_above_hull_meV_per_atom": 76}, "notes_on_the_results": {"notes": ["The lowest orders lie so close that the rougher and the final runs rank them differently, so the kind of order isn't decided.", "By their coarse meshes of k-points, the list's energies can be several meV off.", "The crystal's relaxation began in space group P-31c with 18 atoms in the primitive cell, and didn't keep that symmetry.", "Spins are opposed in half of the Cu–Ru pairs at 3.64 Å and in all at 3.70 Å.", "This is the lowest state found from 15 collinear starts. The list's distances and energies, per Cu or Ru atom, are from rougher runs with fewer k-points, on the structure relaxed from parallel spins. With the two compared states relaxed and with the full k-points, this state lies 1.9 meV per Cu or Ru atom below parallel spins. The list leaves out further states, from +0.5 up.", "The electrons with a U may settle in several states, and this is the lowest that a search found in this cell. The orbitals with a U have less symmetry than the starting structure, and the atoms were free to follow. A run that starts from free atoms' orbitals, with high parallel spins, ends instead in a metal. That lies 7 meV per atom above the lowest state that a search of the orbitals finds, with both on a starting guess that a learned potential had relaxed and DFT hadn't.", "The ground state's band edges weren't searched for again with spin–orbit coupling, so its gap with that may be too wide.", "The crystal has moments on Ru, which has no U, and in our tests on such compounds the gap in r²SCAN+U was typically a third of HSE06's."]}}